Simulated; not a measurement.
{"formula": "Mg2FeO4", "space_group": "Fd-3m", "property": "orbital make-up of the electronic states", "method": {"name": "r²SCAN+U (U = 2.5 eV on Fe), with Löwdin's projections of the states", "program": "our DFT code", "known_error": "In our tests on eleven compounds of Cr to Ni, VASP's U, which acts on other orbitals than our DFT code's, gave the d states 1 to 9 points more of the valence edge, in one made the lowest empty state another band's, and moved the d states' centre up by up to 0.4 eV and the anion's p down by up to 0.6 in the five where those were compared, while another choice of orbitals often changes a share by 10 to 60% of itself."}, "notes": ["Our DFT code projects the states on free atoms' orbitals, made orthogonal by Löwdin's method, and our own script averages over energy, so counts and shares are approximate.", "A shell's centre is the mean energy of the middle 80% of its filled states, over all its element's atoms, and its marks are the means around their 10% and 90% points. Its count includes its share of the bonds, so a formally empty shell has one too.", "What a shell has below the lowest energy that is counted, as in the 2s bands of N, O and F, is left out, so its count can be short.", "Energies are from the Fermi level, and states are counted down to −12 eV. A shell may have gaps between its marks, so its centre is a mean and needn't be a level. Weight in a distant band can pull a mark far out, and the centre too.", "The U lowers the filled states of the shell that it acts on and raises the empty ones, so these figures depend on its size.", "Densities of states are of both spins, and are converged to about 5%, except beside narrow peaks and in dips. Those at the Fermi level are averaged over about 0.1 eV, so beside a steep edge they take in its tail.", "The rest of the states lies in shells that aren't named, such as most elements' outer s, or in no orbital, as between the atoms. Most metals' empty p shells aren't projected on, so their neighbours' counts and shares take in part of that weight.", "The remaining notes are on the crystal's structure and ground state.", "r²SCAN+U can choose the wrong magnetic order, or give one to a crystal that really has none."], "caution": "The crystal's structure or ground state is in some doubt; see the notes after the results.", "values": {"filled_shells": {"Fe 3d": {"electrons_per_atom": 5.6, "centre_eV": -5.13, "lower_mark_eV": -6.3, "upper_mark_eV": -1.4}, "O 2p": {"electrons_per_atom": 5.2, "centre_eV": -2.19, "lower_mark_eV": -4.5, "upper_mark_eV": -0.6}}, "states_at_the_fermi_level_per_eV_per_atom": 0.57, "mean_states_per_eV_per_atom_in_ranges_from_the_fermi_level": {"−1.5 to 0 eV": 0.89, "−0.3 to 0 eV": 0.56, "0 to 0.3 eV": 0.36, "0 to 1.5 eV": 0.098}, "shares_at_the_fermi_level_percent": {"O 2p": 82, "Fe 3d": 15, "the rest": 2}, "states_at_the_fermi_level_per_eV_per_atom_of_its_element": {"Fe 3d": 0.61, "O 2p": 0.82}}, "structure": {"origin_choice": 2, "cell": {"a": 8.358}, "sites": [["Mg", "16c", 0, 0, 0], ["Fe", "8b", 0.375, 0.375, 0.375], ["O", "32e", 0.247, 0.247, 0.247]], "relaxed_in": "r²SCAN+U (U = 2.5 eV on Fe)", "starting_structure": "a calculated one from the Alexandria database"}, "ground_state": {"method": "r²SCAN+U", "program": "our DFT code", "energy_above_hull_meV_per_atom": 147, "magnetic_order": "ferromagnetic"}, "notes_on_the_results": {"notes": ["Within 1.5 eV of the Fermi level the density of states, per eV and atom and averaged over about 0.1 eV, is highest (1.59) at −0.90 eV. It stays above half of that from −1.53 to −0.73 eV, which reaches beyond those 1.5 eV. Within 1.5 eV of the Fermi level it is lowest (0.000) at the upper end of that range.", "The remaining notes are on the crystal's structure and ground state.", "Another structure of this formula, one from Alexandria in space group Cmmm, lies 83 meV per atom below the crystal.", "The Fe ions lie on a symmetry axis and, by a rough count from the net moment, may have their d level partly filled. Uniform strains that split it led to no clearly lower state, but no run started from a Jahn–Teller distortion that alternates from ion to ion. So r²SCAN+U could have missed a gap that needs such a distortion, or an order of the orbitals or charges.", "The electrons with a U may settle in several states, and this is the lowest that a search found in this cell.", "The crystal comes out as a metal with its U, which suits insulators: a U favours moments, and an order of charges or orbitals that would open a gap can be missed."]}, "run_times": {"this_property": ["Our DFT code, r²SCAN+U single point with density of states (14 atoms, 8×8×8 k-mesh, 14×14×14 k-mesh for the density of states, spin-polarised): 33 s on 16 vCPUs (Intel Xeon)."]}}